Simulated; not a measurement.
{"formula": "CuRh2O4", "space_group": "I4_1/amd", "property": "relaxed structure and formation energy", "method": {"name": "r²SCAN", "program": "dft", "known_error": "On oxides and halides in our tests, it missed measured formation enthalpies by 0.07 eV per atom and volumes by 1% on average. Its competing phases and elements may have used any of our builds. Put on one zero, their energies agreed within 0.13 meV per atom in nine of ten, but about one magnetic run in fifty ended in another state."}, "notes": ["A learned potential took the relaxation's first steps, and DFT finished it. No distortion of lower symmetry was looked for, except any that an order of spins or orbitals brings, so the crystal may be unstable against one.", "The hull is built from a list of measured and predicted phases of these elements, in the same method. Most of those were relaxed by a learned potential and then loosely by DFT, which in a few left the potential's cell as it was.", "In our tests the cohesive energies of 22 transition metals missed by 0.4 eV per atom on average, and a compound carries its elements' errors in proportion.", "The states at the Fermi level are averaged over about 0.1 eV.", "The formation energy is relative to fcc Cu, fcc Rh and O₂ molecules.", "A real form can lie above another if it is made at high pressure or temperature. DFT can also misrank two forms, as r²SCAN puts rutile above anatase, and hcp Co above bcc.", "r²SCAN binds monovalent Cu in oxides too weakly against divalent Cu and the metal, by about 0.1 eV for each Cu atom in our test against measurement. So it makes Cu₂O unstable against CuO and Cu, though the real one is stable.", "Without a U, r²SCAN can turn an insulating oxide or halide with moments into a metal.", "r²SCAN can give a metal moments that are too large, or that the real one lacks, and can choose the wrong order."], "values": {"formation_energy_eV_per_atom": -0.853, "energy_above_hull_meV_per_atom": 19, "cohesive_energy_eV_per_atom": 4.59, "band_gap_eV": 0.0, "states_at_fermi_level_per_eV_per_atom": 0.33, "unenhanced_sommerfeld_coefficient_mJ_per_K2_per_mol_of_atoms": 0.78, "density_g_per_cm3": 7.27, "volume_Å3_per_atom": 10.88, "magnetic_order": "ferromagnetic", "kind_of_order_is_decided_in_this_method": true, "net_moment_μB_per_formula_unit": 1.0, "dimensions_of_bonding": 3, "is_polar": false, "nearest_neighbours_Å": {"Cu–O": 2.0, "Rh–O": 2.04}, "neighbours": {"Cu": "4 O at 2.00 Å [CuO₄ tetrahedron, angles 104 to 121°]", "Rh": "6 O at 2.04 Å [RhO₆ octahedron, angles 82 to 98°]", "O": "1 Cu at 2.00 Å and 3 Rh at 2.04 Å"}, "shortest_distances_of_other_pairs_Å": {"Rh–Rh": 2.96, "Cu–Rh": 3.39, "Cu–Cu": 3.68}, "lowest_mixture_of_other_formulas": [{"formula": "CuRhO2", "space_group": "R-3m", "share_of_atoms": 0.571, "formation_energy_eV_per_atom": -0.801, "structure_is_from": "the Materials Project"}, {"formula": "RhO2", "space_group": "P4_2/mnm", "share_of_atoms": 0.429, "formation_energy_eV_per_atom": -0.956, "structure_is_from": "the Materials Project"}], "energy_above_that_mixture_meV_per_atom": 15}, "measured": ["Measured at 295 K: a = 6.176 Å and c = 7.901 Å (Dollase and O'Neill, Acta Crystallographica C, 1997; COD 2006191). The relaxed volume is 1.1% larger. In the measured cell, the relaxed fractional coordinates put every atom within 0.05 Å of its measured place.", "The measured magnetic order of its Cu atoms is antiferromagnetic, helical, k = (0, 0, 0.79), at 4 K, by neutron diffraction, on a powder (Ge et al., arXiv:1706.05881, 2017).", "The measured ordered moment of its Cu atoms is 0.56 μB, reduced by quantum fluctuations, at 4 K, by neutron diffraction, on a powder (Ge et al., arXiv:1706.05881, 2017).", "The measured Néel temperature of its Cu atoms is 23.5 K, by heat capacity, on a polycrystal (Ge et al., arXiv:1706.05881, 2017).", "The measured direction of the moments of its Cu atoms is in the basal plane, turning in a helix along c, at 4 K, by neutron diffraction, on a powder (Ge et al., arXiv:1706.05881, 2017).", "A real order can be non-collinear, or repeat over a longer distance than any of the few arrangements that are calculated.", "An ordered moment that is measured by neutrons includes the orbital part, and in an antiferromagnet is lowered by zero-point fluctuations of the spins, while a calculated one is the spin within a sphere.", "Measured: volume 10.76 Å³/atom (295 K, diffraction)."], "structure": {"origin_choice": 2, "cell": {"a": 6.155, "c": 8.045}, "sites": [["Cu", "4a", 0, 0.75, 0.125], ["Rh", "8d", 0, 0, 0.5], ["O", "16h", 0, 0.0326, 0.2473]], "relaxed_in": "r²SCAN", "before_relaxation": {"source": "a calculated one from the Materials Project", "space_group": "Fd-3m", "origin_choice": 2, "cell": {"a": 8.624}, "sites": [["Cu", "8a", 0.125, 0.125, 0.125], ["Rh", "16d", 0.5, 0.5, 0.5], ["O", "32e", 0.261, 0.261, 0.261]]}}, "notes_on_the_results": {"notes": ["The crystal's relaxation began in space group Fd-3m with 14 atoms in the primitive cell, and didn't keep that symmetry.", "Through its 4 O, Cu shares corners with 12 Rh. Through its 6 O, Rh shares edges with 6 Rh, and corners with 6 Cu.", "The crystal lies 19 meV per atom above another structure of this formula, one built by analogy with a form of NaRh₂O₄, in space group Pnma. That structure has a formation energy of −0.871 eV per atom and 10.6 Å³ per atom, and is listed with 28 atoms in its primitive cell. On its own mesh of k-points, that structure's gap is 0.3 eV in r²SCAN (a full calculation may find another magnetic order, and a gap that differs by about 1 eV).", "The starting structure's symmetry leaves electrons in a partly filled degenerate level, so strains that split it were tried too, and led to this state."]}, "run_times": {"relaxation_and_ground_state": ["The learned potential PET-MAD, first guess at the structure, which DFT may not use (14 atoms): 12 s on 4 vCPUs (AMD EPYC).", "r²SCAN single point, 16 runs (14 atoms): from 6 s (6×6×6 k-mesh, light settings) to 37 s (5×5×5 k-mesh, spin-polarised, light settings) on 4 vCPUs (AMD EPYC), summing to 3.3 min.", "r²SCAN single point, 13 runs (spin-polarised): from 10 s (28 atoms, 108 k-points, light settings) to 54 s (56 atoms, 64 k-points, light settings) on 16 vCPUs (AMD EPYC), summing to 4.7 min.", "r²SCAN relaxation, 3 runs (spin-polarised): from 8 s (14 atoms, 6×6×6 k-mesh, 4 steps) to 39 s (28 atoms, 256 k-points, 5 steps) on 16 vCPUs (AMD EPYC), summing to 68 s.", "r²SCAN single point, 4 runs (14 atoms, spin-polarised, light settings): from 52 s (5×5×5 k-mesh) to 93 s (6×6×6 k-mesh) on 4 vCPUs (AMD EPYC), summing to 5.2 min.", "r²SCAN single point with band energies, 3 runs (14 atoms, 600 k-points, spin-polarised): from 11 s (bands at 25 k-points) to 13 s (bands at 145 k-points) on 16 vCPUs (AMD EPYC), summing to 35 s.", "Together these used 2.3 vCPU-hours."]}}